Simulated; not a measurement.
{"formula": "La2ScMg", "space_group": "Imm2", "property": "altermagnetism and spin splitting", "method": {"name": "r²SCAN", "program": "dft", "known_error": "Its classing of a given order agreed with a second analysis for all 137 antiferromagnets in our tests, so it is as sure as the calculated order and structure."}, "caution": "The crystal's structure or ground state is in some doubt; see the notes after the results.", "values": {"is_altermagnet": false, "largest_spin_moment_within_a_sphere_μB": 0.17}, "structure": {"cell": {"a": 3.834, "b": 5.667, "c": 11.354}, "sites": [["La", "2a", 0, 0, 0], ["La", "2b", 0, 0.5, 0.2274], ["Sc", "2a", 0, 0, 0.4616], ["Mg", "2b", 0, 0.5, 0.7505]], "relaxed_in": "r²SCAN", "starting_structure": "a calculated one from the Alexandria database"}, "ground_state": {"method": "r²SCAN", "program": "dft", "energy_above_hull_meV_per_atom": 65, "magnetic_order": "antiferromagnetic", "kind_of_order_is_decided_in_this_method": false}, "notes_on_the_results": {"notes": ["In the calculated order, spins are opposed in all of the Sc–Sc pairs at 3.83 Å. The real crystal's pattern can be another.", "It isn't an altermagnet, since a translation takes one spin's atoms to the other's, which makes the two spins' bands the same at every k-point. None of the orders that were searched is one.", "The remaining notes are on the crystal's structure and ground state.", "The magnetic order is undecided, since the lowest states are too close to rank with confidence. Only some starts reach its moments, and DFT often gives such a metal moments that the real one lacks, so this one's may not be real."]}}